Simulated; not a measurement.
{"material": "amorphous Si₇₉Ca₁₅Al₆ oxynitride with 23% N", "family": "silicate glasses and oxynitrides", "design": {"base": "Si", "second": "Ca", "second_percent": 15, "third": "Al", "third_percent": 6, "fourth": null, "fourth_percent": 0, "nitrogen": 23}, "nominal_atomic_percent": {"Al": 2.28, "Ca": 5.7, "N": 14.26, "O": 47.75, "Si": 30.01}, "method": "The learned potential PET-MAD-S 1.6 cooled 6 melts of about 100 atoms (starting temperature 3700 to 4200 K) at 82 to 92 K/ps, with its pressure corrected to DFT's, to 45% of their starting temperature, and then to 300 K in a few ps. r²SCAN+rVV10 then relaxed each glass's atoms and volume at 0 K. Springs kept the hot anions from pairing. So fast a quench leaves more disorder than a real glass has, and the composition may really crystallise or unmix. VASP then calculated the cells in r²SCAN+rVV10 at one k-point, without spin. A cell counts as relaxed if no force is over 0.15 eV/Å. A learned potential proposes how the ions follow a strain or a field, and directions in which it slides are pinned. That can leave one cell's modulus a fifth too high. The moduli are Voigt's averages, an upper bound. Neighbours are counted within 1.32 times the cation's usual distance to its three nearest anions, and their means are over the cations. The mean bond length averages each kind of bond's median. The formation energy is from the elements' crystals and molecules, whose runs had their own cutoff and k-meshes, with no correction. The electrons' responses are plain r²SCAN's. The spectrum is of independent electrons on a finer mesh, with the empty bands raised by HSE06's shift. Tauc's line is fitted where α is 30,000 to 200,000 per cm, and no gap is given where it ends well below the cells' lowest transitions. The index is at 633 nm, from ε∞ in a finite field, with that spectrum's dispersion.", "check_against_measurements": {"summary": "Against measurements on dense films and bulk glasses of oxides and oxynitrides, this method's mean error, and its root-mean-square error in a change, were: density 1% low and 5% (45 cases); Young's modulus 18% low and 21% (29 cases); index 1% high and 3% (34 cases); dielectric constant κ 3% low and 37% (76 cases); Tauc gap 13% low and 23% (31 cases, and 1 with no value). Over amorphous materials of all sorts, they were 1% high and 2% for 50 bond lengths, and 1% high and 13% for 53 coordination numbers. No formation energy or thermal conductivity was compared.", "properties": {"density": {"bar": "met", "least_change_taken_as_resolved": "12%"}, "Young's modulus": {"bar": "missed, with an error in a change of 21% (23% among films), against a bar of 11% and 64% for predicting no change", "least_change_taken_as_resolved": "26%"}, "refractive index": {"bar": "missed, with an error in a change of 4.1% among films, against a bar of 3.5% and 19% for predicting no change", "least_change_taken_as_resolved": "7%"}, "dielectric constant κ": {"bar": "missed, with an error in a change of 37% (45% among films), against a bar of 15% and 90% for predicting no change", "least_change_taken_as_resolved": "57%"}, "Tauc gap": {"bar": "missed, with an error in a change of 23%, against a bar of 9% and 39% for predicting no change", "least_change_taken_as_resolved": "26%"}, "mean bond length": {"bar": "missed, with an error in a change of 2.7% among films, against a bar of 2% and 22% for predicting no change", "least_change_taken_as_resolved": "4%"}, "mean coordination number": {"bar": "missed, with an error in a change of 13% (15% among films), against a bar of 10% and 69% for predicting no change", "least_change_taken_as_resolved": "17%"}}}, "density_g_per_cm3": {"mean": 2.571, "standard_error": 0.06, "cells": 6}, "youngs_modulus_gpa": {"mean": 94.71, "standard_error": 7.887, "cells": 6}, "refractive_index": {"mean": 1.65, "standard_error": 0.014, "cells": 4}, "static_dielectric_constant": {"mean": 6.619, "standard_error": 0.226, "cells": 4}, "tauc_gap_ev": {"mean": 5.735, "standard_error": 0.045, "cells": 4}, "mean_coordination": {"mean": 4.306, "standard_error": 0.029, "cells": 6}, "mean_bond_length_angstrom": {"mean": 1.833, "standard_error": 0.007, "cells": 6}, "formation_energy_ev_per_atom": {"mean": -2.545, "standard_error": 0.007, "cells": 6}, "reuss_lower_bound_on_youngs_modulus_gpa": 83.366, "neighbours": {"Al": {"N": {"number": 1.286, "median_distance_angstrom": 1.866}, "O": {"number": 2.857, "median_distance_angstrom": 1.76}}, "Ca": {"N": {"number": 1.176, "median_distance_angstrom": 2.535}, "O": {"number": 4.882, "median_distance_angstrom": 2.453}}, "N": {"Al": {"number": 0.209, "median_distance_angstrom": 1.866}, "Ca": {"number": 0.465, "median_distance_angstrom": 2.535}, "Si": {"number": 2.453, "median_distance_angstrom": 1.711}}, "O": {"Al": {"number": 0.139, "median_distance_angstrom": 1.76}, "Ca": {"number": 0.576, "median_distance_angstrom": 2.453}, "Si": {"number": 1.774, "median_distance_angstrom": 1.631}}, "Si": {"N": {"number": 1.166, "median_distance_angstrom": 1.711}, "O": {"number": 2.823, "median_distance_angstrom": 1.631}}}, "spectrum": {"note": "Near and below the gap it includes the defect states that so fast a quench leaves.", "photon_energy_ev": [4.7, 5.2, 5.7, 6.2, 6.7, 7.2, 7.7, 8.2, 8.7], "epsilon_2": [0.007, 0.024, 0.046, 0.105, 0.231, 0.486, 0.783, 1.155, 1.536]}, "notes_on_the_results": {"remarks": ["HSE06's highest filled and lowest empty levels at Γ, which may be a defect's, lie 4.36, 4.33, 4.33, 4.65 eV apart in the cells. It puts the six levels on each side of the gap 1.05 eV further apart, on average, than r²SCAN does.", "Tauc's line is fitted to the cells' mean r²SCAN spectrum of independent electrons, raised by that much, where α is 30,000 to 200,000 cm⁻¹. α first reaches 10,000 cm⁻¹ at 5.90 eV and 100,000 cm⁻¹ at 7.30 eV.", "The cells' own indices are 1.636, 1.627, 1.648, 1.690, and those cells' mean density is 2.629 g/cm³."]}, "run_times": ["melt and quench on the learned potential PET-MAD-S 1.6 (with VASP's single points, to correct its pressure), 6 runs (100 to 103 atoms): 5,141 to 6,643 s each on 4 vCPUs (AMD EPYC, Intel Xeon).", "r²SCAN+rVV10 relaxation in VASP, 6 runs (100 to 103 atoms): 219 to 1,248 s each on 16 vCPUs (AMD EPYC, Intel Xeon).", "r²SCAN response to a field in VASP, 4 runs (100 atoms): 881 to 1,509 s each on 16 vCPUs (AMD EPYC, Intel Xeon).", "r²SCAN+rVV10 force constants in VASP, 4 runs (100 atoms): 496 to 517 s each on 16 vCPUs (AMD EPYC, Intel Xeon).", "r²SCAN+rVV10 elastic constants in VASP, 6 runs (100 to 103 atoms): 678 to 1,760 s each on 16 vCPUs (AMD EPYC, Intel Xeon).", "HSE06 levels in VASP, 4 runs (100 atoms): 138 to 227 s each on 16 vCPUs (AMD EPYC, Intel Xeon).", "r²SCAN optical spectrum in VASP, 4 runs (100 atoms): 546 to 770 s each on 16 vCPUs (AMD EPYC).", "r²SCAN response to a field in VASP (again, by damped steps, as the Born charges had missed their sum rule), 2 runs (100 atoms): 1,674 to 3,768 s each on 16 vCPUs (AMD EPYC)."]}